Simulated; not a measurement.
{"subject": "Diffusion of one Os adatom on diamond(111), with one H on each top C atom", "series": ["Adatoms on diamond(111), with one H on each top C atom, in which the adatom changes"], "substrate": "The cell has C₉₆H₃₂ and one adatom, in 10.06 × 10.06 Å at 120°, and is 22.3 Å high. The slab was cut from the bulk crystal, with 3 bilayers and an H-capped back. The lowest bilayer and its H are held. Its lattice constants are r²SCAN+rVV10's. The clean slab was relaxed in each semilocal method, also from one random shake, which found nothing lower by over 0.02 eV.", "method": {"r²SCAN+rVV10": "Plane-wave PAW in the DFT code, with a cutoff of 570 eV (the middle of a smooth one), 2 × 2 k-points centred on Γ, Gaussian smearing of 0.01 eV extrapolated to zero, and a dipole correction. Spin is collinear, with a free moment. Each site and saddle is converged to 0.03 eV/Å on DFT's own forces, and each saddle's DFT curvature along its path is negative or nearly zero, unless a doubt says otherwise. Forces had an SCF tolerance of 1e-6 eV an atom, which is looser than the default. Each energy had the default, and the program's search for lower electronic states.", "rev-vdW-DF2": "Converged in the same way in the same cell, with a cutoff of 510 eV. r²SCAN+rVV10's points didn't give its barriers, so it had a search of its own, from those paths.", "PBEsol": "Converged in the same way in the same cell, with a cutoff of 510 eV. r²SCAN+rVV10's points didn't give its barriers, so it had a search of its own, from those paths.", "HSE06+D3(BJ)": "Single points on r²SCAN+rVV10's structures, at 510 eV, with the search for lower electronic states. D3 has its published weights, under which its coefficients can jump along a path, so the barriers are HSE06's without it. Only each route's highest saddle was repeated.", "search": "The learned potential PET-MAD-S v1.6.0 and then PET-OMat-S v1.0.0, corrected to this case's 51 r²SCAN+rVV10 points, proposed the structures. From 6 unlike places it found 2 sites and traced 8 paths between sites. Exchange with the surface's atoms isn't covered. Every energy here is DFT's, but which sites a saddle joins, and the stability of each point in other directions, rest on that corrected potential. Two uncorrected potentials also relaxed starts on and between the surface's caps, and gave no new low site. One more round let routes stop at minima beneath the surface that lie above the lowest site, and gave no clearly lower route on the corrected potential.", "left_out": "The energies have no zero-point or thermal part, and no spin–orbit coupling. The cell is neutral, and the surface has no defects but those named."}, "known_errors": ["Against 87 measured barriers on flat faces, mostly of metals, r²SCAN+rVV10's median error is 26% (0.08 eV), more often too high than too low, which misses our mark of 20%. Between cases that share an adatom or a substrate and differ by over 0.1 eV, it has the right order in 169 of 186 pairs, with a mean error of 47% of the mean difference. The measurements have errors too, and those of different laboratories sometimes differ severalfold. Only 9 of them aren't on metals (Ge(001), Si(001), TiO2(110), graphene), and there the median error is 31% (0.09 eV), or 26% in PBEsol.", "Against 26 measured adsorption energies of metal atoms, nearly all on metals, r²SCAN+rVV10's median error is 26% (0.53 eV; always guessing the measured median gives 15%), and it binds too strongly in 21. That misses our mark of 10%.", "A harder search from other starts, begun on another potential, was made for 19 random cases of this sort (4 slower ones, on the less symmetric faces above all, had not ended, and may do worse). It changed 1 of 18 barriers by over 0.03 eV (+0.12 eV), and 3 more had a value in only one of the searches. Rearranged structures are only met by chance, and it met one over 0.1 eV below the usual search's lowest in 4 of those cases. In one its lowest site was 0.1 eV (3%) lower.", "Thicker or wider slabs of this sort weren't tried with an adatom."], "meanings": "An adsorption energy is from the clean slab and the free atom, and is negative where the atom binds. A barrier for hopping is the highest saddle on the lowest route that was found from the adatom's lowest site to a copy of it, less that site's energy. A structure counts as rearranged, and not as a site, if an atom of the slab has left its place, or if the adatom lies over 2 Å below where it would touch the slab from above (by covalent radii). Hydrogen isn't counted in that height, and at a site the hydrogens may have turned, and one may have left its atom, by up to 4.2 Å.", "doubts": ["Some of these results are doubtful; see the notes after them."], "energies_eV": {"barrier for hopping, in the easiest direction": {"r²SCAN+rVV10": 0.611, "HSE06": 0.629}, "adsorption energy": {"r²SCAN+rVV10": -1.573, "rev-vdW-DF2": -1.594, "PBEsol": -1.985, "HSE06+D3(BJ)": -1.382}, "adsorption energy in the rearranged structure": {"r²SCAN+rVV10": -2.041}}, "not_found": ["rev-vdW-DF2 has no barrier for hopping in the easiest direction, as it didn't converge on a saddle at the top of the path.", "PBEsol has no barrier for hopping in the easiest direction, as the paths that were tried lead down into a rearranged structure."], "agreement_between_methods": ["The barrier for hopping spans 0.018 eV among these 2 methods, or 3% of their mean size.", "The adsorption energy spans 0.603 eV among these 4 methods, or 37% of their mean size.", "They agree on the sign of each energy that more than one of them gives."], "routes_in_r²SCAN+rVV10": {"barrier for hopping, in the easiest direction": "Routes of this height span the whole plane. On the corrected potential one of them has 6 moves, of 1.6, 0.1, 0.4, 0.1, 0.4 and 0.1 Å, and advances by (1.3, 2.2) Å. A move of under 0.3 Å is the surface's own rearrangement, such as a dimer's flip."}, "sites_and_saddles_in_r²SCAN+rVV10": {"lowest site": {"nearest_neighbours_A": "1 H at 1.59, 1 C at 2.06", "height_over_the_clean_slab's_outermost_atom_A": 0.92, "most_displaced_atom_of_the_slab": "H, by 2.01 Å, with its neighbours 1 Os at 1.59 Å", "adatom's_Bader_charge_e": 0.34, "adatom's_Hirshfeld_moment_muB": 1.87, "cell's_moment_muB": 2.0, "highest_filled_and_lowest_empty_level_at_the_sampled_k_points_from_the_vacuum_eV": {"r²SCAN+rVV10": [-4.26, -2.96], "HSE06+D3(BJ)": [-4.66, -2.28]}, "atoms_around_the_adatom_A": "Os 0.00 0.00 0.00; H 0.77 -1.11 0.85; C 0.03 -0.46 -2.00; H -1.22 1.72 -0.90; H 1.30 1.73 -0.91; H -2.49 -0.47 -0.93; H 2.56 -0.47 -0.92; C -1.22 0.25 -2.52; C 1.30 0.26 -2.51; C -1.22 1.71 -2.03; C 1.30 1.71 -2.03; H -1.23 -2.65 -0.91; H 1.30 -2.65 -0.91; C 0.04 -1.92 -2.48; C -2.49 -0.47 -2.03; C 2.56 -0.47 -2.02; C 0.04 2.44 -2.51; C -1.22 -2.65 -2.01; C 1.30 -2.65 -2.01; H 0.04 3.88 -0.92; C -2.48 -1.92 -2.51; C 2.55 -1.92 -2.51"}, "saddle of the hop": {"energy_over_the_lowest_site_eV": 0.611, "nearest_neighbours_A": "1 H at 1.61, 1 H at 1.68, 1 H at 1.96, 1 C at 2.11, 1 C at 2.33, 1 C at 2.41", "height_over_the_clean_slab's_outermost_atom_A": 0.71, "most_displaced_atom_of_the_slab": "H, by 2.11 Å, with its neighbours 1 Os at 1.61 Å", "adatom's_Bader_charge_e": 0.42, "adatom's_Hirshfeld_moment_muB": -0.07, "highest_filled_and_lowest_empty_level_at_the_sampled_k_points_from_the_vacuum_eV": {"r²SCAN+rVV10": [-4.11, -3.0], "HSE06+D3(BJ)": [-4.58, -2.42]}, "adatom's_rough_share_of_the_motion_along_the_path": 0.24, "atoms_around_the_adatom_A": "Os 0.00 0.00 0.00; H 1.05 0.76 0.96; H 1.20 -1.07 -0.47; H -1.49 -1.08 -0.69; C -0.18 1.07 -1.81; C 1.03 -1.01 -1.83; C -0.20 -0.32 -2.38; C -1.46 -1.05 -1.84; H 2.33 1.14 -0.71; H -2.73 1.11 -0.70; C 1.06 1.84 -2.28; C 2.33 1.14 -1.81; C -1.45 1.84 -2.26; C 2.32 -0.31 -2.29; H -0.22 -3.23 -0.69; C -2.72 1.12 -1.80; H 1.06 3.29 -0.70; C 1.05 -2.50 -2.26; C -2.72 -0.33 -2.30; H -1.45 3.31 -0.69; C -1.46 -2.51 -2.30; C -0.20 -3.23 -1.80; H 3.58 -1.05 -0.70; C 1.06 3.30 -1.80; C -0.20 -0.34 -3.89; C -1.45 3.30 -1.79; H 2.33 -3.24 -0.69; C 3.57 -1.05 -1.80; H -3.97 -1.05 -0.71"}, "other site 1": {"energy_over_the_lowest_site_eV": 0.027, "nearest_neighbours_A": "1 H at 1.59, 1 C at 2.06", "height_over_the_clean_slab's_outermost_atom_A": 0.94, "most_displaced_atom_of_the_slab": "H, by 2.06 Å, with its neighbours 1 Os at 1.59 Å", "adatom's_Bader_charge_e": 0.34, "adatom's_Hirshfeld_moment_muB": 1.87, "cell's_moment_muB": 2.0, "highest_filled_and_lowest_empty_level_at_the_sampled_k_points_from_the_vacuum_eV": {"r²SCAN+rVV10": [-4.23, -2.97]}, "atoms_around_the_adatom_A": "Os 0.00 0.00 0.00; H 0.62 1.18 0.87; C 0.02 0.39 -2.02; H -1.24 -1.78 -0.92; H 1.30 -1.78 -0.93; H -2.51 0.40 -0.94; H 2.54 0.40 -0.93; C 0.03 -1.05 -2.54; C -1.23 -1.77 -2.05; C 1.29 -1.78 -2.05; H -1.23 2.58 -0.93; C -1.23 1.13 -2.51; H 1.28 2.59 -0.93; C 1.28 1.13 -2.51; C -2.50 0.40 -2.04; C 2.54 0.40 -2.04; C -1.23 2.58 -2.03; C 1.28 2.58 -2.03; C -2.49 -1.05 -2.53; C 2.54 -1.05 -2.53; H 0.03 -3.96 -0.93; C 0.03 3.31 -2.53"}, "rearranged structure": {"energy_over_the_lowest_site_eV": -0.468, "nearest_neighbours_A": "1 H at 1.59, 1 H at 1.63, 1 H at 1.89, 2 C at 2.08, 1 C at 2.16, 1 C at 2.38", "height_over_the_clean_slab's_outermost_atom_A": 0.5, "most_displaced_atom_of_the_slab": "H, by 2.53 Å, with its neighbours 1 Os at 1.63 Å", "adatom's_Bader_charge_e": 0.64, "adatom's_Hirshfeld_moment_muB": 0.0, "highest_filled_and_lowest_empty_level_at_the_sampled_k_points_from_the_vacuum_eV": {"r²SCAN+rVV10": [-4.81, -2.91]}, "atoms_around_the_adatom_A": "Os 0.00 0.00 0.00; H 1.26 0.73 0.62; H -0.02 -0.01 1.63; H -1.59 -0.92 -0.47; C -0.20 1.31 -1.60; C 1.04 -0.83 -1.60; C -0.22 -0.13 -2.14; C -1.49 -0.86 -1.64; H 2.35 1.35 -0.53; H -2.74 1.31 -0.50; H -0.24 -3.03 -0.50; C 1.05 2.05 -2.08; C 2.30 -0.12 -2.08; C 2.32 1.34 -1.62; C -1.47 2.04 -2.06; C 1.04 -2.29 -2.06; C -2.73 1.32 -1.60; C -0.22 -3.03 -1.60; C -2.74 -0.12 -2.10; C -1.47 -2.31 -2.10; C -0.21 -0.12 -3.68; H 1.05 3.50 -0.50; H 3.56 -0.85 -0.50; H -1.47 3.52 -0.49; H 2.31 -3.03 -0.49; C 1.04 3.50 -1.60; C 3.56 -0.85 -1.60; H -3.99 -0.85 -0.51; H -2.73 -3.03 -0.51; C -1.47 3.51 -1.59; C 2.30 -3.03 -1.59"}}, "in_the_other_searches": {"rev-vdW-DF2": {"lowest site": {"nearest_neighbours_A": "1 H at 1.61, 1 C at 2.07", "size_of_the_adatom's_moment_muB": 1.83}}, "PBEsol": {"lowest site": {"nearest_neighbours_A": "1 H at 1.60, 1 C at 2.04", "size_of_the_adatom's_moment_muB": 1.8}}}, "clean_surface": {"band_edges_on_a_Γ_centred_3x3_mesh_from_the_vacuum_eV": {"r²SCAN+rVV10": [-3.81, -0.71], "HSE06+D3(BJ)": [-4.24, -0.72]}, "the_same_at_the_k_points_of_the_adatom's_runs,_which_can_miss_the_edges": {"r²SCAN+rVV10": [-3.81, -0.7], "HSE06+D3(BJ)": [-4.24, -0.72]}}, "free_atom": {"moment_muB": {"r²SCAN+rVV10": 4.0, "rev-vdW-DF2": 4.0, "PBEsol": 4.0, "HSE06+D3(BJ)": 4.0}}, "notes_on_the_results": {"doubts": ["The search met a structure in which the atom has gone beneath the surface, or displaced or reacted with its atoms, and which is 0.47 eV lower in r²SCAN+rVV10, 0.78 eV lower in rev-vdW-DF2 and 1.10 eV lower in PBEsol. So any barriers are those of a metastable adatom, and the barrier to that structure, which wasn't calculated, may be lower.", "In r²SCAN+rVV10 and rev-vdW-DF2 a path between sites that is lower than the hop leads down into a rearranged structure, on the corrected potential. It wasn't counted as a hop, so the atom may well sink or react before it hops, and no rates are given.", "At the lowest site one C–H bond has gone from 1.10 to 3.02 Å, with that H 1.59 Å from the adatom. So the adsorption energy includes a partial or whole reaction with the surface, and a hop may break and remake such bonds. Routes on which the atom carries that H away weren't counted, and may be far easier.", "For the saddle of the hop, the program warned in HSE06+D3(BJ) that D3's coefficients switch near this geometry, which affects the adsorption energy.", "In r²SCAN+rVV10 and HSE06+D3(BJ) the spin differs between a site and its saddle. The barrier assumes that it changes freely, and a crossing of the two states elsewhere on the path could lie higher."]}, "run_times": ["r²SCAN+rVV10 relaxation of a clean slab (128 atoms): 45 s on 16 vCPUs (AMD EPYC).", "search for sites and paths on the learned potential PET-MAD-S v1.6.0 (129 atoms): 230 s on 16 vCPUs (Intel Xeon).", "r²SCAN+rVV10 single points that steer the search in the DFT code, 5 runs (129 atoms): 16 to 31 s each on one H100.", "search for sites and paths on the learned potential PET-OMat-S v1.0.0, corrected to the DFT points so far, 16 runs (129 atoms): 307 to 3,003 s each on 16 vCPUs (AMD EPYC, Intel Xeon).", "r²SCAN+rVV10 points that settle a minimum, and its search for lower states, in the DFT code, 4 runs (129 atoms): 30 to 84 s each on one H100.", "r²SCAN+rVV10 points that settle a saddle, and its search for lower states, in the DFT code, 2 runs (129 atoms): 97 to 132 s each on one H100.", "search for sites between the caps, on the learned potential PET-MAD-S v1.6.0 (129 atoms): 96 s on 16 vCPUs (AMD EPYC).", "search for sites between the caps, on the learned potential PET-OMat-S v1.0.0 (129 atoms): 105 s on 16 vCPUs (AMD EPYC).", "r²SCAN+rVV10 single point of a clean slab, with the search for lower states, in the DFT code (128 atoms): 124 s on 16 vCPUs (AMD EPYC 9755).", "r²SCAN+rVV10 states of a free atom in the DFT code (1 atoms): 363 s on 8 vCPUs (AMD EPYC).", "r²SCAN+rVV10 single point of a clean slab, for its band edges, in the DFT code (128 atoms): 9 s on one H200.", "rev-vdW-DF2 relaxation of a clean slab, 2 runs (128 atoms): 20 to 63 s each on 16 vCPUs (AMD EPYC).", "rev-vdW-DF2 single point of a clean slab, with the search for lower states, in the DFT code (128 atoms): 54 s on 16 vCPUs (AMD EPYC).", "rev-vdW-DF2 states of a free atom in the DFT code (1 atoms): 53 s on 8 vCPUs (AMD EPYC).", "rev-vdW-DF2 points that settle a saddle, and its search for lower states, in the DFT code, 6 runs (129 atoms): 122 to 200 s each on one H100.", "rev-vdW-DF2 points that settle a minimum, and its search for lower states, in the DFT code, 7 runs (129 atoms): 43 to 160 s each on one H100.", "rev-vdW-DF2 single points that steer the search in the DFT code, 11 runs (129 atoms): 11 to 37 s each on one H100.", "PBEsol relaxation of a clean slab, 2 runs (128 atoms): 10 to 36 s each on 16 vCPUs (AMD EPYC).", "PBEsol single point of a clean slab, with the search for lower states, in the DFT code (128 atoms): 37 s on 16 vCPUs (AMD EPYC).", "PBEsol states of a free atom in the DFT code (1 atoms): 35 s on 8 vCPUs (AMD EPYC).", "PBEsol points that settle a saddle, and its search for lower states, in the DFT code (129 atoms): 64 s on one H100.", "PBEsol points that settle a minimum, and its search for lower states, in the DFT code, 3 runs (129 atoms): 31 to 93 s each on one H100.", "PBEsol single points that steer the search in the DFT code (129 atoms): 9 s on one H100.", "HSE06+D3(BJ) single point of a clean slab, with the search for lower states, in the DFT code (128 atoms): 29 s on one H200.", "HSE06+D3(BJ) states of a free atom in the DFT code (1 atoms): 298 s on 8 vCPUs (AMD EPYC 9755).", "HSE06+D3(BJ) single point of a clean slab, for its band edges, in the DFT code (128 atoms): 12 s on one H200.", "HSE06+D3(BJ) single points, with the search for lower states, in the DFT code (129 atoms): 107 s on one H100."]}